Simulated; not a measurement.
{"formula": "Zr3Ti2Ga3", "space_group": "P6_3/mcm", "property": "Bader charges", "method": {"name": "r²SCAN, with Bader's analysis of the density", "program": "our DFT code", "known_error": "In our tests on over 100 crystals, our DFT code's and VASP's mean charges of an element differed by 0.01 e in the median, and by about 0.3 e at most, in perchlorates, where our DFT code's match a calculation with all the electrons."}, "notes": ["A Bader charge is not an oxidation state: in a salt it's usually smaller, and in an alloy it also counts how the atoms share the space.", "Our own script averages the atoms' charges, and gives any maximum of the density on a bond between two like atoms of a non-metal or metalloid to those atoms.", "Electrons between the atoms, as in an electride, count as an atom's unless the density has a maximum there.", "The remaining notes are on the crystal's structure and ground state.", "r²SCAN can give a metal moments that are too large, or that the real one lacks, and can choose the wrong order."], "caution": "The crystal's structure or ground state is in some doubt; see the notes after the results.", "values": {"mean_charges_e": {"Zr": 1.09, "Ti": 1.05, "Ga": -1.79}, "mean_basin_volumes_Å3": {"Zr": 17.9, "Ti": 12.4, "Ga": 23.7}}, "structure": {"cell": {"a": 7.928, "c": 5.491}, "sites": [["Zr", "6g", 0.2443, 0, 0.25], ["Ti", "4d", "1/3", "2/3", 0], ["Ga", "6g", 0.5999, 0, 0.25]], "relaxed_in": "r²SCAN", "starting_structure": "a measured one from the Crystallography Open Database"}, "ground_state": {"method": "r²SCAN", "program": "our DFT code", "energy_above_hull_meV_per_atom": 0, "magnetic_order": "ferromagnetic", "kind_of_order_is_decided_in_this_method": false}, "notes_on_the_results": {"notes": ["The remaining notes are on the crystal's structure and ground state.", "The magnetic order is undecided, since the lowest states are too close to rank with confidence."]}, "run_times": {"this_property": ["Our DFT code, r²SCAN single point with Bader charges (16 atoms, 480 k-points, spin-polarised): 45 s on 16 vCPUs (AMD EPYC)."]}}